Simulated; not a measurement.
{"formula": "CaMn2(P2O7)2", "space_group": "P1", "property": "band gap and magnetic moments under pressure", "method": {"name": "r²SCAN+U (U = 1.7 eV on Mn), from cells of slightly less and more volume with the shape and atoms relaxed, at 0 K", "program": "dft", "known_error": "In our tests of r²SCAN on nine mostly stiff crystals without moments, the gap's dE/d ln V was on average 1.0 eV from the measured one and its dE/dP 7 meV per GPa, though a soft crystal's error per GPa can be many times that, and those tests say nothing of a magnet's slopes."}, "notes": ["The remaining notes are on the crystal's structure and ground state.", "In our tests on oxides, the gap in r²SCAN with a U missed measured ones by 0.5 eV on average, and was about as often too wide as too narrow.", "r²SCAN+U can choose the wrong magnetic order, or give one to a crystal that really has none."], "caution": "Some of these results are doubtful; see the notes after them.", "structure": {"cell": {"a": 6.196, "b": 6.195, "c": 7.379, "alpha": 88.66, "beta": 65.09, "gamma": 82.62}, "sites": [["Ca", "1a", -0.0045, 0.0103, 0.0058], ["Mn", "1a", 0.2689, 0.4825, 0.1662], ["Mn", "1a", 0.591, 0.1831, 0.6934], ["P", "1a", 0.1314, 0.2227, 0.5827], ["P", "1a", 0.3763, 0.9732, 0.1918], ["P", "1a", 0.4753, 0.6935, 0.6807], ["P", "1a", 0.719, 0.4515, 0.2829], ["O", "1a", 0.1263, 0.4253, 0.4704], ["O", "1a", 0.2119, 0.7594, 0.7669], ["O", "1a", 0.2372, 0.7971, 0.1652], ["O", "1a", 0.265, 0.0243, 0.425], ["O", "1a", 0.2658, 0.2171, 0.717], ["O", "1a", 0.2989, 0.1729, 0.0912], ["O", "1a", 0.5457, 0.4856, 0.773], ["O", "1a", 0.568, 0.6361, 0.4466], ["O", "1a", 0.5873, 0.4378, 0.1497], ["O", "1a", 0.6197, 0.8733, 0.6885], ["O", "1a", 0.6377, 0.9122, 0.116], ["O", "1a", 0.7423, 0.2365, 0.3805], ["O", "1a", 0.8871, 0.1578, 0.7249], ["O", "1a", 0.9655, 0.5189, 0.1511]], "relaxed_in": "r²SCAN+U (U = 1.7 eV on Mn)", "starting_structure": "a calculated one from the Materials Project"}, "values": {"gap_slope_with_pressure_meV_per_GPa": null, "gap_slope_with_log_volume_eV": null, "least_direct_gap_slope_with_log_volume_eV": null, "log_moment_slope_with_log_volume": 0.11, "hydrostatic_bulk_modulus_GPa": 48.7}, "ground_state": {"method": "r²SCAN+U", "program": "dft", "energy_above_hull_meV_per_atom": 27, "band_gap_eV": 1.39, "magnetic_order": "ferrimagnetic"}, "notes_on_the_results": {"notes": ["With 2% less and more volume (steps of 0.02 in ln V), and the shape and atoms relaxed, in the same magnetic order, the pressure changes by +1.17 and −0.78 GPa, which is a bulk modulus of 48.7 GPa. Each 1% of volume changes a by 0.08%, b by 0.11% and c by 0.45%, and the angles too.", "The r²SCAN+U gap changes by −19 meV when squeezed and by −15 meV when stretched. Those make no single slope. The squeezed side alone gives a dE/d ln V of 0.96 eV and the stretched side −0.77, and neither counts as a result.", "The least direct gap changes by +13 meV when squeezed and by −24 meV when stretched. Those make no single slope. The squeezed side alone gives a dE/d ln V of −0.64 eV and the stretched side −1.19, and neither counts as a result.", "The integral of the spin density's size, which is 0.40 μB per atom, changes by −0.22% when squeezed and by +0.23% when stretched, so d ln m/d ln V is 0.11.", "The remaining notes are on the crystal's structure and ground state.", "Its opposed Mn moments are equal, as in an antiferromagnet, and it counts as ferrimagnetic only because no symmetry relates their sites."]}, "run_times": {"this_property": ["r²SCAN+U relaxation in a fixed cell, 11 runs (21 atoms, 168 k-points, spin-polarised): from 1.9 min (5 steps) to 3.1 min (7 steps) on 16 vCPUs (AMD EPYC), summing to 26 min.", "r²SCAN+U single point with band energies, 3 runs (21 atoms, 168 k-points, spin-polarised): from 55 s (bands at 69 k-points) to 84 s (bands at 70 k-points) on 16 vCPUs (AMD EPYC), summing to 3.6 min.", "Together these used 7.9 vCPU-hours."]}}